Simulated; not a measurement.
{"material": "P-3m1 PtSe₂(0001) on P-3m1 Ag₂F(01-11)", "family": "joints between two conductors", "design": {"substrate": "Ag2F", "film": "PtSe2", "fit": 1}, "method": "One abrupt interface between two stoichiometric slabs in vacuum, at 0 K, with the film strained to the substrate. Indices are on the axes of each space group's standard setting. Each crystal was relaxed beforehand in r²SCAN+rVV10 in VASP. The learned potential PET-MAD ranked its faces and endings, and with D3 chose the arrangement, and but for magnetic metals and some other magnets set the film's thinning and inner displacements and each slab's far face, which DFT holds as they are. r²SCAN+rVV10 in our DFT code (PAW, 480 eV, dipole correction) relaxed up to 6 Å on each side of the interface, and the same atoms of each slab alone, for up to three pairs of endings. The values are those of the pair with the highest work of separation less the cost of its two cuts, which is the potential's less what the bare slabs gain in DFT.", "check_against_measurements": {"summary": "The works were compared with published values for 30 pairs. The 6 pairs of solid elements, whose values rest on estimated surface energies, were 0.27 J/m² off (root mean square), but the 24 of a metal on a carbide, nitride or boride, mostly measured as liquid drops and then raised by 28% (the median by which the solid metals' calculated surface energies exceed their liquids' measured surface tensions), were 1.3 J/m² too high on average, and their differences hardly beat predicting none (1.15 against 1.26 J/m²). The work functions of 41 faces, nearly all of elements, were 0.31 eV off, and 0.11 eV too low on average. Works between other compounds, and the distance, are unchecked. About a fifth of the library was added after this comparison: most of its magnets, ordered alloys and semimetals, every crystal of over 24 atoms, and those with Pr, Nd or a noble gas.", "properties": {"work of separation": {"bar": "missed, with an error in a change of 1.18 J/m², against a bar of 0.45 and 1.44 for predicting no change", "least_change_taken_as_resolved": "1.45 J/m²"}, "contact potential": {"bar": "missed, with an error in a change of 0.41 eV, against a bar of 0.30 and 0.82 for predicting no change", "least_change_taken_as_resolved": "0.45 eV"}}}, "warnings": ["Nothing tests how far the two crystals would react in time, or whether this interface could be grown. Other faces, endings or oxygen contents can give very different values."], "caution": "Some of these results are doubtful; see the notes after them.", "substrate": {"formula": "Ag2F", "space_group": "P-3m1", "lattice_lengths_A": [2.97, 2.97, 5.714], "face": "(01-11)", "cells_in_the_ending": 1, "outer_planes_before_relaxing": "Ag₂F, Ag₂F at 2.4 Å", "on_the_relaxed_bare_face": "each element's outermost atom lies at a depth of 0.0 Å for F and 0.1 Å for Ag", "bare_work_function_eV": 4.73}, "film": {"formula": "PtSe2", "space_group": "P-3m1", "lattice_lengths_A": [3.73, 3.73, 5.346], "face": "(0001)", "cells_in_the_ending": 1, "outer_planes_before_relaxing": "Se, Pt at 1.3 Å, Se at 2.6 Å", "on_the_relaxed_bare_face": "each element's outermost atom lies at a depth of 0.0 Å for Se and 1.3 Å for Pt", "note": "The lattice lengths are the unstrained crystal's, and the bare levels the strained film's.", "bare_work_function_eV": 4.94}, "fit": "8 cells of PtSe₂(0001) on 5 of Ag₂F(01-11), with [5-1-40] along [5-1-4-3], in 93.0 Å² and 147 atoms; the film is strained by −0.5% and −3.0% in the plane and +2.9% along its normal", "values": {"work_of_separation_J_per_m2": 0.8, "shortest_distance_across_A": 2.67, "contact_potential_eV": 0.21}, "standard_errors": {"contact_potential_eV": 0.22}, "definitions": {"work_of_separation_J_per_m2": "The energy to part the interface into two relaxed slabs, with the film still strained.", "shortest_distance_across_A": "The shortest distance between an atom of the substrate and one of the film.", "contact_potential_eV": "The film's work function less the substrate's, on the bare faces that join.", "standard_errors": "Rough allowances for tied endings, a field in a slab, charge in r²SCAN's bands or a semimetal's gap on the k-mesh. They aren't statistical, and leave out the method's own error."}, "search": ["the learned potential PET-MAD, with D3's dispersion, relaxed 32 placings, and has a work of separation of 0.89 J/m² for this one", "Ag₂F ends, before relaxing and in one cell of its face, in Ag₂F, Ag₂F at 2.4 Å", "PtSe₂ ends, before relaxing and in one cell of its face, in Se, Pt at 1.3 Å, Se at 2.6 Å"], "other_endings": [], "bonding": "shortest distance across 2.67 Å (Se–Ag, the film's atom first); contacts within 1.17 times their covalent radii and 0.7 Å of both atoms' shortest: Se–Ag 9.7 per nm² at 2.67–2.98 Å", "structure": {"cell_A": [[-7.425, -6.266, 0.0], [7.425, -6.266, 0.0], [0.0, 0.0, 40.32]], "symbols": "Ag F Ag Ag F Ag Ag F Ag Ag F Ag Ag F Ag Ag F Ag Ag F Ag Ag F Ag Ag F Ag Ag F Ag Ag F Ag Ag F Ag Ag F Ag Ag F Ag Ag F Ag Ag F Ag Ag F Ag Ag F Ag Ag F Ag Ag F Ag Ag F Ag Ag F Ag Ag F Ag Ag F Ag Ag F Ag Se Pt Se Se Pt Se Se Pt Se Se Pt Se Se Pt Se Se Pt Se Se Pt Se Se Pt Se Se Pt Se Se Pt Se Se Pt Se Se Pt Se Se Pt Se Se Pt Se Se Pt Se Se Pt Se Se Pt Se Se Pt Se Se Pt Se Se Pt Se Se Pt Se Se Pt Se Se Pt Se Se Pt Se", "substrate_atoms": 75, "positions_from_the_learned_potential_A": [[4.46, -6.45, 7.45], [-1.48, -2.12, 7.3], [-2.98, -4.03, 7.53], [5.94, -7.43, 9.76], [-2.96, -3.06, 9.85], [-1.49, -5.03, 9.88], [4.45, -8.47, 12.11], [-1.48, -4.15, 12.17], [-2.97, -6.11, 12.24], [-1.48, -3.32, 14.46], [-2.96, -5.24, 14.45], [4.45, -7.19, 14.59], [-2.97, -4.32, 16.79], [-4.45, -6.19, 16.81], [-1.46, -1.95, 16.89], [0.0, -0.18, 7.45], [1.49, -2.12, 7.3], [-0.01, -4.03, 7.53], [-5.94, -7.43, 9.76], [0.0, -3.06, 9.85], [1.48, -5.03, 9.88], [0.0, -2.2, 12.11], [1.48, -4.15, 12.17], [-0.0, -6.11, 12.24], [1.49, -3.31, 14.47], [0.01, -5.24, 14.46], [0.0, -0.92, 14.59], [0.03, -4.33, 16.81], [-1.47, -6.19, 16.81], [1.52, -1.92, 16.91], [1.49, -6.45, 7.45], [2.97, -8.38, 7.3], [1.48, -10.3, 7.53], [2.97, -7.43, 9.76], [1.49, -9.33, 9.85], [-4.46, -5.03, 9.88], [1.48, -8.47, 12.11], [-4.45, -4.15, 12.17], [-5.94, -6.11, 12.24], [2.97, -9.58, 14.46], [-5.94, -5.24, 14.47], [1.48, -7.18, 14.59], [1.46, -10.6, 16.81], [0.01, -12.52, 16.84], [2.94, -8.22, 16.89], [-4.45, -6.45, 7.45], [-2.97, -8.38, 7.3], [2.96, -4.03, 7.53], [-2.97, -7.43, 9.76], [2.97, -3.06, 9.85], [4.45, -5.03, 9.88], [-4.45, -8.47, 12.11], [4.45, -4.15, 12.17], [2.97, -6.11, 12.24], [-2.97, -9.58, 14.47], [2.98, -5.25, 14.47], [-4.45, -7.17, 14.58], [2.99, -4.35, 16.82], [1.5, -6.25, 16.84], [-2.97, -8.17, 16.91], [-1.48, -6.45, 7.45], [0.0, -8.38, 7.3], [-1.49, -10.3, 7.53], [0.0, -7.43, 9.76], [-1.48, -9.33, 9.85], [-0.01, -11.29, 9.88], [-1.48, -8.47, 12.11], [0.0, -10.42, 12.17], [5.94, -6.11, 12.24], [-0.0, -9.58, 14.47], [5.94, -5.25, 14.47], [-1.49, -7.17, 14.58], [-1.51, -10.62, 16.82], [4.46, -6.31, 16.84], [-0.04, -8.19, 16.91], [-2.95, -6.57, 33.02], [-4.81, -5.54, 31.67], [-4.81, -7.65, 30.35], [-2.96, -6.67, 27.6], [-4.82, -5.64, 26.25], [-4.82, -7.75, 24.91], [-2.96, -6.78, 22.12], [-4.83, -5.74, 20.79], [-4.85, -7.86, 19.45], [2.61, -3.43, 33.02], [0.76, -2.41, 31.67], [0.76, -4.52, 30.35], [2.61, -3.54, 27.6], [0.75, -2.51, 26.25], [0.75, -4.61, 24.91], [2.61, -3.64, 22.12], [0.74, -2.62, 20.81], [0.73, -4.69, 19.44], [0.76, -6.57, 33.02], [-1.1, -5.54, 31.67], [-1.1, -7.65, 30.35], [0.75, -6.67, 27.6], [-1.11, -5.64, 26.25], [-1.11, -7.75, 24.91], [0.76, -6.76, 22.12], [-1.1, -5.74, 20.79], [-1.08, -7.86, 19.45], [-1.1, -9.7, 33.02], [-2.96, -8.67, 31.67], [4.47, -4.52, 30.35], [-1.11, -9.8, 27.6], [-2.96, -8.77, 26.25], [4.46, -4.61, 24.91], [-1.12, -9.9, 22.12], [-2.96, -8.88, 20.78], [4.46, -4.68, 19.4], [4.47, -6.57, 33.02], [2.61, -5.54, 31.67], [2.61, -7.65, 30.35], [4.46, -6.67, 27.6], [2.61, -5.64, 26.25], [2.61, -7.75, 24.91], [4.46, -6.74, 22.12], [2.61, -5.73, 20.76], [2.62, -7.88, 19.49], [2.61, -9.7, 33.02], [0.76, -8.67, 31.67], [0.76, -10.78, 30.35], [2.61, -9.8, 27.6], [0.75, -8.77, 26.25], [0.75, -10.88, 24.91], [2.6, -9.92, 22.16], [0.76, -8.89, 20.81], [0.76, -10.96, 19.44], [-6.67, -6.57, 33.02], [6.33, -5.54, 31.67], [-1.1, -1.38, 30.35], [-6.67, -6.67, 27.6], [6.32, -5.64, 26.25], [-1.11, -1.48, 24.91], [-6.69, -6.76, 22.12], [6.31, -5.73, 20.76], [-1.13, -1.61, 19.49], [-1.1, -3.43, 33.02], [4.47, -8.67, 31.67], [-2.96, -4.52, 30.35], [-1.11, -3.54, 27.6], [-2.96, -2.51, 26.25], [-2.96, -4.61, 24.91], [-1.1, -3.65, 22.16], [-2.96, -2.62, 20.84], [-2.96, -4.7, 19.47]], "relaxed_positions_A": [[4.46, -6.45, 7.45], [-1.48, -2.12, 7.3], [-2.98, -4.03, 7.53], [5.94, -7.43, 9.76], [-2.96, -3.06, 9.85], [-1.49, -5.03, 9.88], [4.45, -8.47, 12.11], [-1.48, -4.15, 12.17], [-2.97, -6.11, 12.24], [-1.48, -3.3, 14.45], [-2.97, -5.24, 14.46], [4.46, -7.19, 14.57], [-2.97, -4.31, 16.77], [-4.44, -6.19, 16.84], [-1.46, -1.95, 16.87], [0.0, -0.18, 7.45], [1.49, -2.12, 7.3], [-0.01, -4.03, 7.53], [-5.94, -7.43, 9.76], [0.0, -3.06, 9.85], [1.48, -5.03, 9.88], [0.0, -2.2, 12.11], [1.48, -4.15, 12.17], [0.0, -6.11, 12.24], [1.49, -3.3, 14.47], [0.01, -5.25, 14.48], [0.01, -0.92, 14.58], [0.01, -4.33, 16.8], [-1.49, -6.19, 16.84], [1.52, -1.93, 16.9], [1.49, -6.45, 7.45], [2.97, -8.38, 7.3], [1.48, -10.3, 7.53], [2.97, -7.43, 9.76], [1.49, -9.33, 9.85], [-4.46, -5.03, 9.88], [1.48, -8.47, 12.11], [-4.45, -4.15, 12.17], [-5.94, -6.11, 12.24], [2.97, -9.57, 14.45], [-5.95, -5.25, 14.48], [1.48, -7.19, 14.58], [1.47, -10.59, 16.8], [0.01, -12.52, 16.87], [2.95, -8.21, 16.87], [-4.45, -6.45, 7.45], [-2.97, -8.38, 7.3], [2.96, -4.03, 7.53], [-2.97, -7.43, 9.76], [2.97, -3.06, 9.85], [4.45, -5.03, 9.88], [-4.45, -8.47, 12.11], [4.45, -4.15, 12.17], [2.97, -6.11, 12.24], [-2.97, -9.56, 14.47], [2.97, -5.25, 14.49], [-4.45, -7.18, 14.58], [2.98, -4.36, 16.83], [1.48, -6.25, 16.87], [-2.97, -8.18, 16.9], [-1.48, -6.45, 7.45], [0.0, -8.38, 7.3], [-1.49, -10.3, 7.53], [0.0, -7.43, 9.76], [-1.48, -9.33, 9.85], [-0.01, -11.29, 9.88], [-1.48, -8.47, 12.11], [0.0, -10.42, 12.17], [5.94, -6.11, 12.24], [-0.01, -9.56, 14.47], [5.94, -5.25, 14.49], [-1.49, -7.18, 14.58], [-1.5, -10.62, 16.83], [4.46, -6.3, 16.88], [-0.03, -8.2, 16.9], [-2.96, -6.58, 33.04], [-4.81, -5.55, 31.7], [-4.82, -7.66, 30.37], [-2.96, -6.68, 27.62], [-4.82, -5.66, 26.28], [-4.82, -7.76, 24.93], [-2.96, -6.77, 22.12], [-4.83, -5.72, 20.8], [-4.84, -7.83, 19.44], [2.61, -3.45, 33.04], [0.76, -2.42, 31.7], [0.75, -4.53, 30.37], [2.6, -3.55, 27.62], [0.75, -2.52, 26.28], [0.75, -4.63, 24.93], [2.62, -3.62, 22.12], [0.75, -2.61, 20.81], [0.74, -4.68, 19.44], [0.76, -6.58, 33.04], [-1.1, -5.55, 31.7], [-1.1, -7.66, 30.37], [0.75, -6.68, 27.62], [-1.11, -5.66, 26.28], [-1.11, -7.76, 24.93], [0.76, -6.75, 22.13], [-1.1, -5.72, 20.8], [-1.08, -7.83, 19.45], [-1.1, -9.71, 33.04], [-2.96, -8.69, 31.7], [4.47, -4.53, 30.37], [-1.11, -9.82, 27.62], [-2.96, -8.79, 26.28], [4.46, -4.63, 24.93], [-1.12, -9.89, 22.12], [-2.96, -8.87, 20.78], [4.46, -4.67, 19.4], [4.47, -6.58, 33.04], [2.61, -5.55, 31.7], [2.61, -7.66, 30.37], [4.46, -6.68, 27.62], [2.6, -5.66, 26.28], [2.6, -7.76, 24.93], [4.46, -6.74, 22.13], [2.61, -5.72, 20.78], [2.62, -7.86, 19.49], [2.61, -9.71, 33.04], [0.76, -8.69, 31.7], [0.75, -10.8, 30.37], [2.6, -9.82, 27.62], [0.75, -8.79, 26.28], [0.75, -10.89, 24.93], [2.6, -9.9, 22.16], [0.75, -8.87, 20.81], [0.76, -10.94, 19.44], [-6.67, -6.58, 33.04], [6.32, -5.55, 31.7], [-1.1, -1.4, 30.37], [-6.68, -6.68, 27.62], [6.32, -5.66, 26.28], [-1.11, -1.5, 24.93], [-6.68, -6.75, 22.13], [6.31, -5.72, 20.78], [-1.12, -1.59, 19.49], [-1.1, -3.45, 33.04], [4.47, -8.69, 31.7], [-2.96, -4.53, 30.37], [-1.11, -3.55, 27.62], [-2.96, -2.52, 26.28], [-2.96, -4.63, 24.93], [-1.1, -3.63, 22.16], [-2.96, -2.61, 20.84], [-2.96, -4.69, 19.47]], "largest_force_eV_per_A": 0.021}, "notes_on_the_results": {"warnings": ["PtSe₂ has few states at its Fermi level, which its faces, strain or doping can therefore move, and it's calculated without spin–orbit coupling. On this k-mesh its slab shows a gap of 0.45 eV, within which that level is unsure, and the standard errors allow half of it.", "The calculated cell of PtSe₂ differs in shape from its measured one by over 5%, so the fit and the strains may not be the real crystal's."]}, "run_times": ["structure search with the learned potential PET-MAD and D3 (147 atoms): 228 s on 16 vCPUs (AMD EPYC).", "r²SCAN+rVV10 relaxation of a slab in our DFT code, 3 runs (72 to 147 atoms): 58 to 322 s each on 16 vCPUs (AMD EPYC).", "r²SCAN+rVV10 single point of a slab in our DFT code (147 atoms): 776 s on 60 vCPUs (Intel Xeon).", "r²SCAN+rVV10 single point of a slab in our DFT code, 2 runs (72 to 75 atoms): 164 to 187 s each on 16 vCPUs (AMD EPYC)."]}